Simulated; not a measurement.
{"formula": "BaO2", "space_group": "C2/c", "property": "point defect", "of": {"defect": "C on O's site"}, "method": {"name": "r²SCAN supercell at one k-point, searched from several starting structures in PBEsol, corrected for its size, and set against HSE06's band edges", "program": "VASP 6.6.1, with our DFT code for the band edges and the permittivity, and pydefect 0.10.1 for the correction", "known_error": "Twenty-four acceptors' levels were 0.26 eV from measured ones on average, and mostly too deep; formation energies were 0.5 eV off for Schottky and Frenkel pairs, nearly all in halides, and a like calculation of neutral oxygen vacancies was 0.8 eV off."}, "notes": ["Charges from 0 to −2 were calculated, in a supercell of 54 atoms whose images lie 9.5 Å apart. There, at one mean-value k-point, away from Γ, VASP relaxed twelve defect structures with PBEsol, and then, with r²SCAN, the best at each charge that the defect held. A relaxation stops, often at its first step in the second functional, once it is predicted to gain under 4 meV more in the first or 8 meV in the second, and that gain is counted. One that runs out of steps may have up to 50 meV left. The size correction (after Kumagai and Oba) uses a static permittivity of 13.2 to 19.2 by axis.", "Only the nearest neighbours are listed, so longer bonds may be left out.", "The remaining notes are on the crystal's structure and ground state.", "The gap in r²SCAN is typically 20 to 30% too narrow, by our tests."], "caution": "Some of these results are doubtful; see the notes after them.", "values": {"stable_charges": null, "transition_levels": null, "formation_energy_with_fermi_level_at_valence_band_top_eV": null, "formation_energy_with_fermi_level_in_mid_gap_eV": null}, "structure": {"cell": {"a": 6.978, "b": 4.308, "c": 6.764, "beta": 101.95}, "sites": [["Ba", "4e", 0, 0.1712, 0.25], ["O", "8f", 0.1882, 0.371, 0.9433]], "relaxed_in": "r²SCAN", "starting_structure": "a calculated one from the Alexandria database"}, "ground_state": {"method": "r²SCAN", "program": "our DFT code", "energy_above_hull_meV_per_atom": 32, "magnetic_order": "none"}, "notes_on_the_results": {"notes": ["The band edges are HSE06's, by our DFT code, 5.0 eV apart. Aligned by the mean electrostatic potential, HSE06's valence-band top lies 0.82 eV below r²SCAN's, and its conduction-band bottom 0.34 eV above r²SCAN's, whose gap is 3.83 eV with the supercell's settings. Unless it is said below, a deep level stays put while those edges move, so its depth changes by that edge's shift.", "The defect's levels aren't settled, since at a charge of −2 the whole cell rearranged. Started from the same rearrangement, the perfect supercell gains nothing that matters in PBEsol, so the rearrangement is the defect's own, and reaches too far for this cell.", "The study goes on without counting those runs of the defect, so none of the numbers below is settled. As the Fermi level rises through the gap, the defect's charge goes from 0 to −1. (0/−1) lies 3.81 eV above the valence-band top and 1.18 eV below the conduction-band bottom.", "At a charge of −1, with one unpaired electron and 46% of the atoms' spin on one C, it has 2 O at 1.39 Å, where O had 1 O at 1.46 Å, and one O atom has moved 2.0 Å towards the defect's site. At a charge of 0, it has 2 O at 1.30 Å, where O had 1 O at 1.46 Å, and one O atom has moved 2.1 Å towards the defect's site.", "Formation energy, not settled: 5.15 eV with the Fermi level in mid-gap (5.15 eV at the valence-band top and 3.97 eV at the conduction-band bottom), with chemical potentials, counted from the elements at 0 K, of −5.44 eV for C and −0.65 eV for O, in equilibrium with solid BaO from the Materials Project and solid BaCO₃ from the Materials Project. By these energies the crystal can't form from O₂ at 1000 K and 1 bar (−1.10 eV for O), so the growth that needs the least of that gas is taken, whether or not it is the best.", "At a charge of −1 the defect can capture a hole from the valence-band top, which frees 3.81 eV. Its luminescence isn't settled, since its levels aren't, so these numbers are only for information. The atoms then move, by 3.5 amu^½ Å in mass-weighted distance, and give 1.22 eV to phonons, so the emission peaks at 2.59 eV. Of that relaxation, 0.45 eV is the correction for the cell's size, mostly for the ions' polarisation beyond it. The motion and its forces are only those within the cell. By the forces that set off that motion, the phonons' mean energy is 95 meV, and so the Huang–Rhys factor is 13. That makes the band 0.80 eV wide at half its height in the cold, and 0.82 eV at 300 K. The two states' parabolas cross 1.4 eV up, which is the classical barrier to capture without light. Any error in HSE06's gap passes into these energies.", "At a charge of −2 at least one starting structure didn't settle, or rearranged the whole cell, and is left out. No run was made at a positive charge, since the search stops where PBEsol shows no level of the defect's own for more holes, so such a state isn't ruled out.", "These further numbers aren't settled. Another state at a charge of −2 isn't counted, since the whole cell rearranged. If it is counted, then by r²SCAN's own states, at 0, −1 and −2, (0/−2) lies 2.22 eV above the valence-band top. The formation energy in mid-gap is then 4.61 eV, under the conditions of growth that favour the defect most.", "The remaining notes are on the crystal's structure and ground state.", "The crystal lies 32 meV per atom above another structure of this formula, a measured one (COD 9013413) in space group I4/mmm."]}, "run_times": {"this_property": ["Our DFT code, r²SCAN single point (6 atoms, 96 k-points): 5 s on 4 vCPUs (AMD EPYC).", "Our DFT code, HSE06 single point with band energies (6 atoms, 63 k-points, bands at 3 k-points): 26 s on 16 vCPUs (AMD EPYC).", "Our DFT code, r²SCAN single point with band energies (6 atoms, 196 k-points, bands at 4 k-points): 9 s on 4 vCPUs (AMD EPYC).", "Our DFT code, r²SCAN DFPT Γ-point phonons, permittivity and Born charges with their ground state (6 atoms, 96 k-points, further k-points of its own for the field's response): 13 s on 16 vCPUs (AMD EPYC).", "pydefect, finite-size charge corrections, 13 runs: 2 to 3 s each on 4 vCPUs, summing to 35 s.", "Its runs, timed or not, include those on the perfect crystal, and any on an element, but not those behind its hull of competing phases."]}}